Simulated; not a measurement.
{"formula": "CaYO(BO3)", "space_group": "Pnma", "property": "infrared spectrum", "method": {"name": "r²SCAN, from the harmonic vibrations at Γ and the Born charges", "program": "dft", "known_error": "In our tests of r²SCAN on 200 measured infrared and Raman lines of 41 crystals, half of the frequencies were within 1.6% and nine in ten within 7%, soft ones worst, but no intensity was compared with a measurement."}, "notes": ["By symmetry, the optical modes are 14Ag + 7B1g + 14B2g + 7B3g, seen in Raman spectra alone; 13B1u + 6B2u + 13B3u, seen in infrared spectra alone; and 7Au, seen in neither.", "Only a few kinds of bond are examined in naming a mode's motion, so it may also stretch others.", "The lines are at their harmonic, transverse frequencies. Stability away from Γ wasn't calculated. Intensities are areas, averaged over directions and for a mole of the formula as it's written. A relative one has the largest as 100, and is null where symmetry forbids the line. Brackets give the direction of the field that is absorbed. Only the main shares of the kinetic energy are given.", "The remaining notes are on the crystal's structure and ground state.", "The gap in r²SCAN is typically 20 to 30% too narrow, by our tests."], "caution": "Some of these results are doubtful; see the notes after them.", "structure": {"cell": {"a": 10.445, "b": 3.58, "c": 9.599}, "sites": [["Ca", "4c", 0.0834, 0.25, 0.1698], ["Y", "4c", 0.1126, 0.25, 0.5875], ["B", "4c", 0.1997, 0.25, 0.8685], ["O", "4c", 0.0065, 0.25, 0.3856], ["O", "4c", 0.0676, 0.25, 0.8511], ["O", "4c", 0.2511, 0.25, 0.0006], ["O", "4c", 0.2761, 0.25, 0.7502]], "relaxed_in": "r²SCAN", "starting_structure": "a calculated one from the Materials Project"}, "values": {"infrared_active_lines": 32, "strongest_line_cm-1": 1182, "its_intensity_km_per_mol": 1118, "total_intensity_km_per_mol": 5515, "highest_polar_longitudinal_frequency_cm-1": 1364, "lines": [{"frequency_cm-1": 71, "symmetry": "Au", "relative_intensity": null, "raman_active": false, "kinetic_energy": "Y 66%, O 24%"}, {"frequency_cm-1": 107, "symmetry": "Ag", "relative_intensity": null, "raman_active": true, "kinetic_energy": "Y 59%, O 22%, Ca 18%"}, {"frequency_cm-1": 108, "symmetry": "B3u (∥ a)", "relative_intensity": 0, "raman_active": false, "kinetic_energy": "Y 53%, Ca 32%"}, {"frequency_cm-1": 109, "symmetry": "B1g", "relative_intensity": null, "raman_active": true, "kinetic_energy": "Ca 44%, O 31%, Y 24%"}, {"frequency_cm-1": 119, "symmetry": "Au", "relative_intensity": null, "raman_active": false, "kinetic_energy": "Ca 55%, O 34%"}, {"frequency_cm-1": 126, "symmetry": "B3g", "relative_intensity": null, "raman_active": true, "kinetic_energy": "Ca 58%, O 36%"}, {"frequency_cm-1": 126, "symmetry": "B1u (∥ c)", "relative_intensity": 0, "raman_active": false, "kinetic_energy": "Y 68%, O 20%"}, {"frequency_cm-1": 130, "symmetry": "B2g", "relative_intensity": null, "raman_active": true, "kinetic_energy": "Y 42%, Ca 28%, O 27%"}, {"frequency_cm-1": 142, "symmetry": "B2u (∥ b)", "relative_intensity": 0, "raman_active": false, "kinetic_energy": "Y 42%, Ca 41%"}, {"frequency_cm-1": 147, "symmetry": "B3g", "relative_intensity": null, "raman_active": true, "kinetic_energy": "Y 68%, O 27%"}, {"frequency_cm-1": 150, "symmetry": "Ag", "relative_intensity": null, "raman_active": true, "kinetic_energy": "Y 37%, Ca 34%, O 26%"}, {"frequency_cm-1": 151, "symmetry": "B3u (∥ a)", "relative_intensity": 0, "raman_active": false, "kinetic_energy": "O 69%, Y 16%"}, {"frequency_cm-1": 164, "symmetry": "B1g", "relative_intensity": null, "raman_active": true, "kinetic_energy": "Y 60%, Ca 25%"}, {"frequency_cm-1": 173, "symmetry": "B2g", "relative_intensity": null, "raman_active": true, "kinetic_energy": "Y 46%, O 30%, Ca 22%"}, {"frequency_cm-1": 176, "symmetry": "Ag", "relative_intensity": null, "raman_active": true, "kinetic_energy": "O 49%, Ca 30%"}, {"frequency_cm-1": 177, "symmetry": "B1u (∥ c)", "relative_intensity": 19, "raman_active": false, "kinetic_energy": "O 64%, Y 27%", "motion": "shifts BO₃ groups"}, {"frequency_cm-1": 184, "symmetry": "B2u (∥ b)", "relative_intensity": 23, "raman_active": false, "kinetic_energy": "O 73%, Ca 16%"}, {"frequency_cm-1": 188, "symmetry": "B3g", "relative_intensity": null, "raman_active": true, "kinetic_energy": "O 47%, Ca 22%, Y 21%"}, {"frequency_cm-1": 196, "symmetry": "Ag", "relative_intensity": null, "raman_active": true, "kinetic_energy": "O 53%, Ca 26%", "motion": "shifts BO₃ groups"}, {"frequency_cm-1": 196, "symmetry": "B3u (∥ a)", "relative_intensity": 0, "raman_active": false, "kinetic_energy": "Ca 45%, Y 31%, O 23%"}, {"frequency_cm-1": 203, "symmetry": "B1g", "relative_intensity": null, "raman_active": true, "kinetic_energy": "O 85%", "motion": "turns BO₃ groups"}, {"frequency_cm-1": 206, "symmetry": "Au", "relative_intensity": null, "raman_active": false, "kinetic_energy": "O 80%", "motion": "turns BO₃ groups"}, {"frequency_cm-1": 208, "symmetry": "B1u (∥ c)", "relative_intensity": 3, "raman_active": false, "kinetic_energy": "Ca 71%, Y 15%"}, {"frequency_cm-1": 216, "symmetry": "Au", "relative_intensity": null, "raman_active": false, "kinetic_energy": "O 79%, B 16%", "motion": "shifts BO₃ groups"}, {"frequency_cm-1": 219, "symmetry": "B2g", "relative_intensity": null, "raman_active": true, "kinetic_energy": "Y 51%, O 31%"}, {"frequency_cm-1": 222, "symmetry": "B1g", "relative_intensity": null, "raman_active": true, "kinetic_energy": "O 77%"}, {"frequency_cm-1": 236, "symmetry": "B1u (∥ c)", "relative_intensity": 5, "raman_active": false, "kinetic_energy": "O 66%, Ca 17%"}, {"frequency_cm-1": 240, "symmetry": "B2u (∥ b)", "relative_intensity": 2, "raman_active": false, "kinetic_energy": "O 98%", "motion": "turns BO₃ groups"}, {"frequency_cm-1": 241, "symmetry": "B3g", "relative_intensity": null, "raman_active": true, "kinetic_energy": "O 95%", "motion": "turns BO₃ groups"}, {"frequency_cm-1": 253, "symmetry": "Au", "relative_intensity": null, "raman_active": false, "kinetic_energy": "O 71%, Ca 24%", "motion": "turns BO₃ groups"}, {"frequency_cm-1": 255, "symmetry": "B2u (∥ b)", "relative_intensity": 16, "raman_active": false, "kinetic_energy": "O 71%, Ca 22%"}, {"frequency_cm-1": 255, "symmetry": "B2g", "relative_intensity": null, "raman_active": true, "kinetic_energy": "Ca 62%, O 18%, Y 16%"}, {"frequency_cm-1": 257, "symmetry": "B3g", "relative_intensity": null, "raman_active": true, "kinetic_energy": "O 78%, Ca 15%", "motion": "turns BO₃ groups"}, {"frequency_cm-1": 258, "symmetry": "B1g", "relative_intensity": null, "raman_active": true, "kinetic_energy": "O 78%, Ca 16%", "motion": "turns BO₃ groups"}, {"frequency_cm-1": 272, "symmetry": "Ag", "relative_intensity": null, "raman_active": true, "kinetic_energy": "O 58%, Ca 26%"}, {"frequency_cm-1": 274, "symmetry": "B3u (∥ a)", "relative_intensity": 32, "raman_active": false, "kinetic_energy": "O 51%, Y 22%, Ca 20%"}, {"frequency_cm-1": 287, "symmetry": "B2g", "relative_intensity": null, "raman_active": true, "kinetic_energy": "O 43%, Ca 43%"}, {"frequency_cm-1": 308, "symmetry": "B1u (∥ c)", "relative_intensity": 0, "raman_active": false, "kinetic_energy": "Ca 52%, O 30%"}, {"frequency_cm-1": 312, "symmetry": "Ag", "relative_intensity": null, "raman_active": true, "kinetic_energy": "Y 52%, Ca 34%"}, {"frequency_cm-1": 320, "symmetry": "B3u (∥ a)", "relative_intensity": 19, "raman_active": false, "kinetic_energy": "Ca 74%"}, {"frequency_cm-1": 322, "symmetry": "B2g", "relative_intensity": null, "raman_active": true, "kinetic_energy": "O 72%"}, {"frequency_cm-1": 326, "symmetry": "B1u (∥ c)", "relative_intensity": 25, "raman_active": false, "kinetic_energy": "O 69%, Ca 18%"}, {"frequency_cm-1": 332, "symmetry": "Ag", "relative_intensity": null, "raman_active": true, "kinetic_energy": "O 61%, Ca 26%"}, {"frequency_cm-1": 335, "symmetry": "B3u (∥ a)", "relative_intensity": 3, "raman_active": false, "kinetic_energy": "O 83%", "motion": "stretches Y–O"}, {"frequency_cm-1": 376, "symmetry": "B2g", "relative_intensity": null, "raman_active": true, "kinetic_energy": "O 54%, Y 25%, B 16%", "motion": "shifts BO₃ groups"}, {"frequency_cm-1": 398, "symmetry": "Ag", "relative_intensity": null, "raman_active": true, "kinetic_energy": "O 90%", "motion": "stretches Y–O"}, {"frequency_cm-1": 405, "symmetry": "B2g", "relative_intensity": null, "raman_active": true, "kinetic_energy": "O 90%", "motion": "stretches Y–O"}, {"frequency_cm-1": 424, "symmetry": "B2u (∥ b)", "relative_intensity": 42, "raman_active": false, "kinetic_energy": "O 91%", "motion": "stretches Y–O"}, {"frequency_cm-1": 425, "symmetry": "Au", "relative_intensity": null, "raman_active": false, "kinetic_energy": "O 92%", "motion": "stretches Y–O"}, {"frequency_cm-1": 468, "symmetry": "B1g", "relative_intensity": null, "raman_active": true, "kinetic_energy": "O 96%", "motion": "stretches Y–O"}, {"frequency_cm-1": 468, "symmetry": "B3g", "relative_intensity": null, "raman_active": true, "kinetic_energy": "O 96%", "motion": "stretches Y–O"}, {"frequency_cm-1": 469, "symmetry": "B1u (∥ c)", "relative_intensity": 33, "raman_active": false, "kinetic_energy": "O 92%", "motion": "stretches Y–O"}, {"frequency_cm-1": 472, "symmetry": "B3u (∥ a)", "relative_intensity": 24, "raman_active": false, "kinetic_energy": "O 89%", "motion": "stretches Y–O"}, {"frequency_cm-1": 491, "symmetry": "B3u (∥ a)", "relative_intensity": 0, "raman_active": false, "kinetic_energy": "O 89%", "motion": "stretches Y–O"}, {"frequency_cm-1": 528, "symmetry": "B1u (∥ c)", "relative_intensity": 0, "raman_active": false, "kinetic_energy": "O 80%", "motion": "stretches Y–O"}, {"frequency_cm-1": 537, "symmetry": "Ag", "relative_intensity": null, "raman_active": true, "kinetic_energy": "O 97%", "motion": "stretches Y–O"}, {"frequency_cm-1": 546, "symmetry": "B2g", "relative_intensity": null, "raman_active": true, "kinetic_energy": "O 94%", "motion": "stretches Y–O"}, {"frequency_cm-1": 595, "symmetry": "B3u (∥ a)", "relative_intensity": 0, "raman_active": false, "kinetic_energy": "O 93%", "motion": "bends BO₃ groups"}, {"frequency_cm-1": 596, "symmetry": "B2g", "relative_intensity": null, "raman_active": true, "kinetic_energy": "O 92%", "motion": "bends BO₃ groups"}, {"frequency_cm-1": 601, "symmetry": "B1u (∥ c)", "relative_intensity": 0, "raman_active": false, "kinetic_energy": "O 92%", "motion": "bends BO₃ groups"}, {"frequency_cm-1": 602, "symmetry": "Ag", "relative_intensity": null, "raman_active": true, "kinetic_energy": "O 93%", "motion": "bends BO₃ groups"}, {"frequency_cm-1": 623, "symmetry": "B3u (∥ a)", "relative_intensity": 0, "raman_active": false, "kinetic_energy": "O 94%", "motion": "bends BO₃ groups"}, {"frequency_cm-1": 629, "symmetry": "B1u (∥ c)", "relative_intensity": 0, "raman_active": false, "kinetic_energy": "O 91%", "motion": "bends BO₃ groups"}, {"frequency_cm-1": 630, "symmetry": "B2g", "relative_intensity": null, "raman_active": true, "kinetic_energy": "O 94%", "motion": "bends BO₃ groups"}, {"frequency_cm-1": 631, "symmetry": "Ag", "relative_intensity": null, "raman_active": true, "kinetic_energy": "O 90%", "motion": "bends BO₃ groups"}, {"frequency_cm-1": 731, "symmetry": "Au", "relative_intensity": null, "raman_active": false, "kinetic_energy": "B 80%, O 20%", "motion": "bends BO₃ groups"}, {"frequency_cm-1": 731, "symmetry": "B2u (∥ b)", "relative_intensity": 13, "raman_active": false, "kinetic_energy": "B 80%, O 20%", "motion": "bends BO₃ groups"}, {"frequency_cm-1": 731, "symmetry": "B1g", "relative_intensity": null, "raman_active": true, "kinetic_energy": "B 79%, O 20%", "motion": "bends BO₃ groups"}, {"frequency_cm-1": 731, "symmetry": "B3g", "relative_intensity": null, "raman_active": true, "kinetic_energy": "B 80%, O 20%", "motion": "bends BO₃ groups"}, {"frequency_cm-1": 920, "symmetry": "B2g", "relative_intensity": null, "raman_active": true, "kinetic_energy": "O 99%", "motion": "stretches B–O symmetrically"}, {"frequency_cm-1": 922, "symmetry": "B1u (∥ c)", "relative_intensity": 0, "raman_active": false, "kinetic_energy": "O 99%", "motion": "stretches B–O symmetrically"}, {"frequency_cm-1": 923, "symmetry": "Ag", "relative_intensity": null, "raman_active": true, "kinetic_energy": "O 100%", "motion": "stretches B–O symmetrically"}, {"frequency_cm-1": 924, "symmetry": "B3u (∥ a)", "relative_intensity": 0, "raman_active": false, "kinetic_energy": "O 100%", "motion": "stretches B–O symmetrically"}, {"frequency_cm-1": 1182, "symmetry": "B3u (∥ a)", "relative_intensity": 100, "raman_active": false, "kinetic_energy": "B 75%, O 25%", "motion": "stretches B–O antisymmetrically"}, {"frequency_cm-1": 1202, "symmetry": "Ag", "relative_intensity": null, "raman_active": true, "kinetic_energy": "B 75%, O 24%", "motion": "stretches B–O antisymmetrically"}, {"frequency_cm-1": 1234, "symmetry": "B1u (∥ c)", "relative_intensity": 80, "raman_active": false, "kinetic_energy": "B 75%, O 25%", "motion": "stretches B–O antisymmetrically"}, {"frequency_cm-1": 1260, "symmetry": "Ag", "relative_intensity": null, "raman_active": true, "kinetic_energy": "B 76%, O 24%", "motion": "stretches B–O antisymmetrically"}, {"frequency_cm-1": 1265, "symmetry": "B1u (∥ c)", "relative_intensity": 39, "raman_active": false, "kinetic_energy": "B 73%, O 27%", "motion": "stretches B–O antisymmetrically"}, {"frequency_cm-1": 1275, "symmetry": "B2g", "relative_intensity": null, "raman_active": true, "kinetic_energy": "B 71%, O 29%", "motion": "stretches B–O antisymmetrically"}, {"frequency_cm-1": 1328, "symmetry": "B2g", "relative_intensity": null, "raman_active": true, "kinetic_energy": "B 73%, O 26%", "motion": "stretches B–O antisymmetrically"}, {"frequency_cm-1": 1345, "symmetry": "B3u (∥ a)", "relative_intensity": 12, "raman_active": false, "kinetic_energy": "B 73%, O 27%", "motion": "stretches B–O antisymmetrically"}]}, "ground_state": {"method": "r²SCAN", "program": "dft", "energy_above_hull_meV_per_atom": 0, "magnetic_order": "none"}, "notes_on_the_results": {"notes": ["The second strongest line, at 1234 cm⁻¹, is 80% as strong as the strongest, so a small error could make them change places.", "The Born charges, as means over directions and each element's atoms, are 2.43 for Ca, 3.57 for Y, 2.04 for B and −2.01 for O. A line's dipole needn't follow from the mean Born charges, since their principal values run from 0.44 to 3.19 for B and from −2.83 to −1.25 for O."]}, "run_times": {"this_property": ["r²SCAN DFPT Γ-point phonons, permittivity and Born charges with their ground state (28 atoms, 32 k-points, further k-points of its own for the field's response): 2.5 min on 4 vCPUs (AMD EPYC 9R45)."]}}